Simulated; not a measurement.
{"formula": "Sc5Ni6Al", "space_group": "Immm", "property": "relaxed structure and formation energy", "method": {"name": "r²SCAN", "program": "dft", "known_error": "On alloys and other crystals with few anions or none in our tests, it missed measured formation enthalpies by 0.05 eV per atom and volumes by 1.5% on average. Its competing phases and elements may have used any of our builds. Put on one zero, their energies agreed within 0.13 meV per atom in nine of ten, but about one magnetic run in fifty ended in another state."}, "notes": ["A learned potential took the relaxation's first steps, and DFT finished it. No distortion of lower symmetry was looked for, except any that an order of spins or orbitals brings, so the crystal may be unstable against one.", "The hull is built from a list of measured and predicted phases of these elements, in the same method. Most of those were relaxed by a learned potential and then loosely by DFT, which in a few left the potential's cell as it was.", "In our tests the cohesive energies of 22 transition metals missed by 0.4 eV per atom on average, and a compound carries its elements' errors in proportion.", "The states at the Fermi level are averaged over about 0.1 eV.", "A label such as Sc1 counts that element's sites, in the structure's order.", "The formation energy is relative to hcp Sc (ferromagnetic in r²SCAN, unlike the real metal; the moments lower that metal by about 40 meV per Sc atom), ferromagnetic fcc Ni and fcc Al.", "Our list of phases has no other structure of this formula, so none was compared."], "values": {"formation_energy_eV_per_atom": -0.486, "energy_above_hull_meV_per_atom": 45, "cohesive_energy_eV_per_atom": 4.79, "band_gap_eV": 0.0, "states_at_fermi_level_per_eV_per_atom": 0.6, "unenhanced_sommerfeld_coefficient_mJ_per_K2_per_mol_of_atoms": 1.42, "density_g_per_cm3": 5.6, "volume_Å3_per_atom": 14.91, "magnetic_order": "none", "dimensions_of_bonding": 3, "is_polar": false, "nearest_neighbours_Å": {"Ni–Al": 2.61, "Sc–Ni": 2.62}, "neighbours": {"Sc1": "8 Ni (4 at 2.65 and 4 at 2.70 Å), 2 Al at 3.10 Å and 4 Sc at 3.12 Å", "Sc2": "8 Ni (2 at 2.62, 4 at 2.66 and 2 at 2.81 Å), 2 Al at 3.06 Å and 4 Sc (2 at 3.10 and 2 at 3.13 Å)", "Sc3": "8 Ni (6 at 2.70 and 2 at 2.73 Å) and 6 Sc (2 at 3.10, 2 at 3.12 and 2 at 3.13 Å)", "Ni1": "6 Sc (2 at 2.62, 2 at 2.70 and 2 at 2.73 Å), 2 Al at 2.67 Å and 6 Ni (1 at 3.04, 4 at 3.06 and 1 at 3.16 Å)", "Ni2": "1 Al at 2.61 Å, 7 Sc at 2.65 to 2.81 Å and 6 Ni at 3.03 to 3.20 Å", "Al": "8 Ni (4 at 2.61 and 4 at 2.67 Å) and 6 Sc (4 at 3.06 and 2 at 3.10 Å)"}, "lowest_mixture_of_other_formulas": [{"formula": "ScNi", "space_group": "Pm-3m", "share_of_atoms": 0.5, "formation_energy_eV_per_atom": -0.466, "structure_is_from": "the Materials Project"}, {"formula": "Sc2Ni3Al", "space_group": "P6_3/mmc", "share_of_atoms": 0.5, "formation_energy_eV_per_atom": -0.597, "structure_is_from": "OQMD"}], "energy_above_that_mixture_meV_per_atom": 45}, "structure": {"cell": {"a": 4.381, "b": 6.196, "c": 13.185}, "sites": [["Sc", "2a", 0, 0, 0], ["Sc", "4i", 0, 0, 0.3379], ["Sc", "4j", 0.5, 0, 0.1686], ["Ni", "4h", 0, 0.2454, 0.5], ["Ni", "8l", 0, 0.2555, 0.1616], ["Al", "2d", 0.5, 0, 0.5]], "relaxed_in": "r²SCAN", "before_relaxation": {"source": "a calculated one from the Alexandria database", "space_group": "Immm", "cell": {"a": 4.43, "b": 6.202, "c": 13.329}, "sites": [["Sc", "2a", 0, 0, 0], ["Sc", "4i", 0, 0, 0.338], ["Sc", "4j", 0.5, 0, 0.1688], ["Ni", "4h", 0, 0.248, 0.5], ["Ni", "8l", 0, 0.2544, 0.162], ["Al", "2d", 0.5, 0, 0.5]]}}, "notes_on_the_results": {"notes": ["The relaxed crystal is itself among the listed phases, one from Alexandria.", "No lower state came from starting with parallel or opposed spins."]}, "run_times": {"relaxation_and_ground_state": ["The learned potential PET-OMat, first guess at the structure, which DFT may not use (12 atoms): 8 s on 4 vCPUs (AMD EPYC).", "r²SCAN single point, 9 runs (12 atoms): from 14 s (200 k-points, light settings) to 38 s (200 k-points, spin-polarised, light settings) on 4 vCPUs, summing to 3.8 min.", "r²SCAN single point, 2 runs (spin-polarised, light settings): 19 s (12 atoms, 200 k-points) and 21 s (24 atoms, 100 k-points) on 16 vCPUs (AMD EPYC).", "r²SCAN relaxation, 2 runs (12 atoms, 4 steps): 12 s (192 k-points) and 13 s (480 k-points) on 16 vCPUs (AMD EPYC).", "r²SCAN single point with band energies (12 atoms, 243 k-points, bands at 220 k-points): 13 s on 16 vCPUs (AMD EPYC).", "Together these used 36 vCPU-minutes."]}}